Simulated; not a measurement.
{"formula": "MgMn2(PO4)2", "space_group": "P1", "property": "electric field gradients and quadrupole couplings", "method": {"name": "r²SCAN+U (U = 1.7 eV on Mn)", "program": "dft", "known_error": "In our tests on 74 crystals, none a known magnet or with a U, 83 quadrupole couplings lay typically 10% from the measured ones, but small ones can be far off, and in four salts with nearly degenerate d orbitals Fe's Mössbauer splittings were mostly 1.6 to 3 times too large."}, "notes": ["The gradients are for atoms at rest. Vzz is the tensor's principal value of largest size. A coupling is the size of eQVzz/h, for the isotope's tabulated quadrupole moment Q (Stone, IAEA, INDC(NDS)-0833, 2021). A site's number counts its element's sites in the structure's order.", "The gradients are those of the magnetic state, whose order, uneven filling of the orbitals or slight distortion can give a site a gradient or an asymmetry that the structure's symmetry forbids. Where it makes a site's atoms differ, the largest is given. An NQR line leaves out the hyperfine field of that order, which would split it.", "The remaining notes are on the crystal's structure and ground state.", "In our tests on oxides of divalent Mn or Ni, the gap in r²SCAN with a U was mostly too narrow, by up to 1.8 eV.", "r²SCAN+U can choose the wrong magnetic order, or give one to a crystal that really has none."], "caution": "Some of these results are doubtful; see the notes after them.", "structure": {"cell": {"a": 5.113, "b": 4.903, "c": 7.689, "alpha": 83.9, "beta": 81.21, "gamma": 59.88}, "sites": [["Mg", "1a", 0, 0, 0], ["Mn", "1a", 0.3492, 0.3892, 0.3458], ["Mn", "1a", 0.6264, 0.6882, 0.657], ["P", "1a", 0.4183, 0.2731, 0.9305], ["P", "1a", 1.0076, 1.0091, 0.436], ["O", "1a", 0.1227, 0.8998, 0.2447], ["O", "1a", 0.1146, 0.5754, 0.9393], ["O", "1a", 0.2449, 0.7429, 0.5455], ["O", "1a", 0.3721, 0.011, 0.8695], ["O", "1a", 0.5464, 0.174, 0.1119], ["O", "1a", 0.6935, 0.032, 0.4899], ["O", "1a", 0.6863, 0.2899, 0.8147], ["O", "1a", 0.9773, 0.3335, 0.4557]], "relaxed_in": "r²SCAN+U (U = 1.7 eV on Mn)", "starting_structure": "a calculated one from the Materials Project"}, "values": {"sites": {"Mg": {"Vzz_1e21_V_per_m2": 0.84, "asymmetry": 0.81, "isotope": "25Mg", "quadrupole_coupling_size_MHz": 4.06, "highest_NQR_line_MHz": 1.11}, "Mn1": {"Vzz_1e21_V_per_m2": -4.17, "asymmetry": 0.96, "Vzz_axis": "towards a neighbouring O", "isotope": "55Mn", "quadrupole_coupling_size_MHz": 33.3, "highest_NQR_line_MHz": 8.85}, "Mn2": {"Vzz_1e21_V_per_m2": 5.04, "asymmetry": 0.83, "Vzz_axis": "towards a neighbouring O", "isotope": "55Mn", "quadrupole_coupling_size_MHz": 40.2, "highest_NQR_line_MHz": 10.9}, "P1": {"Vzz_1e21_V_per_m2": -1.66, "asymmetry": 0.9}, "P2": {"Vzz_1e21_V_per_m2": 0.5, "asymmetry": 0.46}, "O1": {"Vzz_1e21_V_per_m2": 8.21, "asymmetry": 0.64, "isotope": "17O", "quadrupole_coupling_size_MHz": 5.08, "highest_NQR_line_MHz": 1.43}, "O2": {"Vzz_1e21_V_per_m2": 8.3, "asymmetry": 0.17, "isotope": "17O", "quadrupole_coupling_size_MHz": 5.14, "highest_NQR_line_MHz": 1.53}, "O3": {"Vzz_1e21_V_per_m2": 8.17, "asymmetry": 0.52, "isotope": "17O", "quadrupole_coupling_size_MHz": 5.06, "highest_NQR_line_MHz": 1.45}, "O4": {"Vzz_1e21_V_per_m2": 8.72, "asymmetry": 0.61, "isotope": "17O", "quadrupole_coupling_size_MHz": 5.4, "highest_NQR_line_MHz": 1.52}, "O5": {"Vzz_1e21_V_per_m2": 8.39, "asymmetry": 0.49, "isotope": "17O", "quadrupole_coupling_size_MHz": 5.19, "highest_NQR_line_MHz": 1.49}, "O6": {"Vzz_1e21_V_per_m2": 8.63, "asymmetry": 0.86, "isotope": "17O", "quadrupole_coupling_size_MHz": 5.34, "highest_NQR_line_MHz": 1.45}, "O7": {"Vzz_1e21_V_per_m2": 8.44, "asymmetry": 0.63, "isotope": "17O", "quadrupole_coupling_size_MHz": 5.23, "highest_NQR_line_MHz": 1.47}, "O8": {"Vzz_1e21_V_per_m2": 8.25, "asymmetry": 0.49, "isotope": "17O", "quadrupole_coupling_size_MHz": 5.11, "highest_NQR_line_MHz": 1.47}}}, "ground_state": {"method": "r²SCAN+U", "program": "dft", "energy_above_hull_meV_per_atom": 36, "magnetic_order": "ferrimagnetic"}, "notes_on_the_results": {"notes": ["By Löwdin's projections, Mn1's d orbitals hold 5.21 electrons, and dxy + dx²−y² − (dxz + dyz)/2 − dz² is −0.02, with z along the axis of Vzz; Mn2's d orbitals hold 5.18 electrons, and dxy + dx²−y² − (dxz + dyz)/2 − dz² is +0.03, with z along the axis of Vzz. These counts move charge from anions to cations, so they compare only between sites with like neighbours, and to about 0.03 electron. A positive imbalance makes Vzz more positive, but uneven p orbitals, which aren't counted, often outweigh it.", "Where the asymmetry is near 1, Vzz's sign and axis say little.", "The remaining notes are on the crystal's structure and ground state.", "The crystal's relaxation moved far from the starting structure."]}, "run_times": {"this_property": ["r²SCAN+U single point with electric field gradients (13 atoms, 288 k-points, spin-polarised): 39 s on 16 vCPUs (AMD EPYC).", "r²SCAN+U single point (13 atoms, 288 k-points, spin-polarised): 59 s on 16 vCPUs (AMD EPYC).", "Together these used 26 vCPU-minutes."]}}